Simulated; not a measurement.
{"formula": "Sr4CaFe5O15", "space_group": "P4/m", "property": "orbital make-up of the electronic states", "method": {"name": "r²SCAN+U (U = 2.5 eV on Fe), with Löwdin's projections of the states", "program": "our DFT code", "known_error": "In our tests on eleven compounds of Cr to Ni, VASP's U, which acts on other orbitals than our DFT code's, gave the d states 1 to 9 points more of the valence edge, in one made the lowest empty state another band's, and moved the d states' centre up by up to 0.4 eV and the anion's p down by up to 0.6 in the five where those were compared, while another choice of orbitals often changes a share by 10 to 60% of itself."}, "notes": ["Our DFT code projects the states on free atoms' orbitals, made orthogonal by Löwdin's method, and our own script averages over energy, so counts and shares are approximate.", "A shell's centre is the mean energy of the middle 80% of its filled states, over all its element's atoms, and its marks are the means around their 10% and 90% points. Its count includes its share of the bonds, so a formally empty shell has one too.", "What a shell has below the lowest energy that is counted, as in the 2s bands of N, O and F, is left out, so its count can be short.", "Energies are from the Fermi level, and states are counted down to −12 eV. A shell may have gaps between its marks, so its centre is a mean and needn't be a level. Weight in a distant band can pull a mark far out, and the centre too.", "The U lowers the filled states of the shell that it acts on and raises the empty ones, so these figures depend on its size.", "Densities of states are of both spins, and are converged to about 5%, except beside narrow peaks and in dips. Those at the Fermi level are averaged over about 0.1 eV, so beside a steep edge they take in its tail.", "The rest of the states lies in shells that aren't named, such as most elements' outer s, or in no orbital, as between the atoms. Most metals' empty p shells aren't projected on, so their neighbours' counts and shares take in part of that weight.", "The empty d shells of Sr and Ca are projected on for the shares, and not for the counts.", "The d shells of Sr and Ca are wide enough to take in part of the neighbours' states, so their weight at the Fermi level can be too high.", "The remaining notes are on the crystal's structure and ground state.", "r²SCAN+U can choose the wrong magnetic order, or give one to a crystal that really has none."], "caution": "The crystal's structure or ground state is in some doubt; see the notes after the results.", "values": {"filled_shells": {"Fe 3d": {"electrons_per_atom": 5.6, "centre_eV": -6.12, "lower_mark_eV": -7.5, "upper_mark_eV": -2.4}, "O 2p": {"electrons_per_atom": 5.1, "centre_eV": -2.71, "lower_mark_eV": -5.7, "upper_mark_eV": -0.9}}, "states_at_the_fermi_level_per_eV_per_atom": 0.099, "mean_states_per_eV_per_atom_in_ranges_from_the_fermi_level": {"−1.5 to 0 eV": 0.59, "−0.3 to 0 eV": 0.16, "0 to 0.3 eV": 0.1, "0 to 1.5 eV": 0.15}, "shares_at_the_fermi_level_percent": {"O 2p": 73, "Fe 3d": 21, "the rest": 5}, "states_at_the_fermi_level_per_eV_per_atom_of_its_element": {"Sr 4d": 0.002, "Ca 3d": 0.001, "Fe 3d": 0.1, "O 2p": 0.12}}, "structure": {"cell": {"a": 8.58, "c": 3.834}, "sites": [["Sr", "4j", 0.1993, 0.3996, 0], ["Ca", "1a", 0, 0, 0], ["Fe", "1d", 0.5, 0.5, 0.5], ["Fe", "4k", 0.0995, 0.702, 0.5], ["O", "1c", 0.5, 0.5, 0], ["O", "2f", 0, 0.5, 0.5], ["O", "4j", 0.0983, 0.7051, 0], ["O", "4k", 0.0976, 0.1962, 0.5], ["O", "4k", 0.2997, 0.6025, 0.5]], "relaxed_in": "r²SCAN+U (U = 2.5 eV on Fe)", "starting_structure": "a calculated one from the Materials Project"}, "ground_state": {"method": "r²SCAN+U", "program": "our DFT code", "energy_above_hull_meV_per_atom": 10, "magnetic_order": "ferromagnetic"}, "notes_on_the_results": {"notes": ["Within 1.5 eV of the Fermi level the density of states, per eV and atom and averaged over about 0.1 eV, is highest (1.18) at −1.40 eV. It stays above half of that from −2.93 to −0.83 eV, which reaches beyond those 1.5 eV. Within 1.5 eV of the Fermi level it is lowest (0.091) at +0.75 eV.", "The remaining notes are on the crystal's structure and ground state.", "The Fe ions lie on a symmetry axis and, by a rough count from the net moment, may have their d level partly filled, and no run started from a Jahn–Teller distortion that alternates from ion to ion. So r²SCAN+U could have missed a gap that needs such a distortion, or an order of the orbitals or charges.", "The electrons with a U may settle in several states, and this is the lowest that a search found in this cell.", "The crystal comes out as a metal with its U, which suits insulators: a U favours moments, and an order of charges or orbitals that would open a gap can be missed."]}, "run_times": {"this_property": ["Our DFT code, r²SCAN+U single point with density of states, 2 runs (25 atoms, 144 k-points, 1,088-point k-mesh for the density of states, spin-polarised): 1.7 to 2.1 min each on 16 vCPUs (AMD EPYC).", "Of these, the runs added for the analysis of the shells (methods run: r²SCAN+U) used 34 vCPU-minutes.", "Of these, the runs added for the analysis of the Fermi level (methods run: r²SCAN+U) used 27 vCPU-minutes.", "A calculation may also rest on runs that weren't added for it."]}}